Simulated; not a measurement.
{"formula": "MgZnSeS", "space_group": "P3m1", "property": "point defect", "of": {"defect": "S vacancy"}, "method": {"name": "r²SCAN supercell at one k-point, searched from several starting structures in PBEsol, corrected for its size, and set against HSE06's band edges", "program": "VASP 6.6.1, with our DFT code for the band edges and the permittivity, and pydefect 0.10.1 for the correction", "known_error": "Seven anion vacancies' levels were 0.6 eV from measured ones on average; formation energies were 0.5 eV off for Schottky and Frenkel pairs, nearly all in halides, and a like calculation of neutral oxygen vacancies was 0.8 eV off."}, "notes": ["Charges from +2 to 0 were calculated, in a supercell of 48 atoms whose images lie 10.4 Å apart. There, at one mean-value k-point, away from Γ, VASP relaxed eight defect structures with PBEsol, and then, with r²SCAN, the best at each charge that the defect held. A relaxation stops, often at its first step in the second functional, once it is predicted to gain under 4 meV more in the first or 8 meV in the second, and that gain is counted. One that runs out of steps may have up to 50 meV left. The size correction (after Kumagai and Oba) uses a static permittivity of 7.8 to 8.2 by axis.", "The remaining notes are on the crystal's structure and ground state.", "The gap in r²SCAN is typically 20 to 30% too narrow, by our tests."], "caution": "Some of these results are doubtful; see the notes after them.", "structure": {"cell": {"a": 3.995, "c": 6.586}, "sites": [["Mg", "1a", 0, 0, 0], ["Zn", "1b", "1/3", "2/3", 0.4793], ["Se", "1b", "1/3", "2/3", 0.8512], ["S", "1a", 0, 0, 0.3727]], "relaxed_in": "r²SCAN", "starting_structure": "a calculated one from the Open Quantum Materials Database"}, "values": {"host_band_gap_eV": 2.86, "stable_charges": [2, 0], "further_charges_may_be_stable": true, "transition_levels": [{"charges": "+2/0", "above_valence_band_eV": 2.04, "below_conduction_band_eV": 0.82}], "formation_energy_with_fermi_level_at_valence_band_top_eV": {"+2": -1.92, "0": 2.15}, "formation_energy_with_fermi_level_in_mid_gap_eV": 0.94, "growth_for_these_energies": {"favours_the_defect": "most", "chemical_potentials_from_elements_at_0_K_eV": {"S": -2.11}, "in_equilibrium_with": ["the phases into which the crystal would decompose, in its place", "elemental Zn", "solid MgS from the Materials Project", "solid ZnSe from the Materials Project", "solid MgSe from the Materials Project"]}, "opposite_growth": {"chemical_potentials_from_elements_at_0_K_eV": {"S": -0.26}, "in_equilibrium_with": ["the phases into which the crystal would decompose, in its place", "elemental Se", "solid ZnSe from the Materials Project", "solid ZnS from the Materials Project"], "adds_to_formation_energy_eV": 1.85}}, "ground_state": {"method": "r²SCAN", "program": "our DFT code", "energy_above_hull_meV_per_atom": 86, "magnetic_order": "none"}, "notes_on_the_results": {"notes": ["Aligned by the mean electrostatic potential, HSE06's valence-band top lies 0.37 eV below r²SCAN's, and its conduction-band bottom 0.18 eV above r²SCAN's, whose gap is 2.31 eV with the supercell's settings. Unless it is said below, a deep level stays put while those edges move, so its depth changes by that edge's shift.", "The level (+2/0) takes more than one electron at once (negative U), and there the charge +1 lies 0.26 eV higher with its electron self-trapped (and its self-interaction taken out).", "At a charge of +2, one Mg atom nearby moves 1.3 Å away from the site, and then has 3 Se at 2.43 Å and 1 S at 2.69 Å. At a charge of 0, its 3 nearest Zn (at first 2.41 Å away) move by up to 0.6 Å outwards and 0.6 Å inwards, and its nearest Mg (at first 2.45 Å away) moves about 0.45 Å inwards.", "These energies put the crystal 86 meV per atom above its competing phases of other formulas, so it is taken as level with them, which narrows the chemical potentials' range or fixes them.", "The following capture's numbers are only for information, and aren't settled, since one of its two states is never stable. At a charge of +1 the defect can capture a hole from the valence-band top, which frees 2.29 eV. The atoms then move, by 7.3 amu^½ Å in mass-weighted distance, and give 1.24 eV to phonons, so the emission peaks at 1.05 eV. Of that relaxation, 0.19 eV is the correction for the cell's size, mostly for the ions' polarisation beyond it. The motion and its forces are only those within the cell. By the forces that set off that motion, the phonons' mean energy is 20 meV, and so the Huang–Rhys factor is 62. That makes the band 0.37 eV wide at half its height in the cold, and 0.61 eV at 300 K. The two states' parabolas cross 0.22 eV up, which is the classical barrier to capture without light. Any error in HSE06's gap passes into these energies. This capture is at the level (+2/+1), 2.29 eV above the valence-band top and 0.57 eV below the conduction-band bottom. That isn't among the levels above, since the state at a charge of +1 misses being stable by 0.26 eV where it comes nearest. In that state the electron traps itself. 49% of its orbital is on one Zn, with 11% on one Se and 19% in all on two S nearby. The Zn's 2 bonds to S, of 2.28 Å, lengthen by 0.22 Å, and its bond to Se, of 2.36 Å, lengthens by 0.16 Å. The Zn moves 0.86 Å relative to those neighbours.", "No run was made at a negative charge, since the search stops where PBEsol shows no level of the defect's own for more electrons, so such a state isn't ruled out.", "With the Fermi level at the valence-band top, the formation energy is 0.38 eV at a charge of +1. By these runs that charge is never stable.", "With the Fermi level less than 0.96 eV above the valence-band top its energy is below zero, so it would form until it had pushed the Fermi level back. No growth is in equilibrium with so unstable a crystal. Its own atoms' chemical potentials are on average 0.09 eV higher than those that are used, and one element's may be many times that, which would shift the formation energies, but not the levels.", "Only the nearest neighbours are listed, so longer bonds may be left out. HSE06 often makes so wide a gap too narrow, by a few tenths of an eV or, in the widest, by over 2 eV, so levels may lie further from one edge or both than is given, and one just inside the true gap may be missed. The edges' error also passes into the formation energies of charged states, and of those with a shallow or localised carrier."]}, "run_times": {"this_property": ["Our DFT code, r²SCAN single point (4 atoms, 144 k-points): 6 s on 4 vCPUs (AMD EPYC).", "Our DFT code, HSE06 single point (4 atoms, 144 k-points): 11 s on 16 vCPUs (AMD EPYC).", "Our DFT code, r²SCAN single point with band energies (4 atoms, 243 k-points, bands at 4 k-points): 6 s on 4 vCPUs (AMD EPYC).", "Our DFT code, r²SCAN DFPT Γ-point phonons, permittivity and Born charges with their ground state (4 atoms, 196 k-points, further k-points of its own for the field's response): 20 s on 4 vCPUs (AMD EPYC).", "pydefect, finite-size charge corrections, 9 runs: 2 to 5 s each on 4 vCPUs (AMD EPYC), summing to 22 s.", "Its runs, timed or not, include those on the perfect crystal, and any on an element, but not those behind its hull of competing phases."]}}